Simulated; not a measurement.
{"formula": "LaIrAs2", "space_group": "R-3m", "property": "electric field gradients and quadrupole couplings", "method": {"name": "r²SCAN", "program": "dft", "known_error": "These runs use's own PAW data, which differ from the ground state's."}, "notes": ["The gradients are for atoms at rest. Vzz is the tensor's principal value of largest size. A coupling is the size of eQVzz/h, for the isotope's tabulated quadrupole moment Q (Stone, IAEA, INDC(NDS)-0833, 2021).", "Spin–orbit coupling is left out, which can move the gradients at and beside Ir. In our tests it moved some heavy elements' by next to nothing, and Bi's in Bi₂Se₃ by over half."], "caution": "The crystal's structure or ground state is in some doubt; see the notes after the results.", "values": {"sites": {"La": {"Vzz_1e21_V_per_m2": 5.89, "asymmetry": 0.0, "isotope": "139La", "quadrupole_coupling_size_MHz": 29.4, "highest_NQR_line_MHz": 6.29}, "Ir": {"Vzz_1e21_V_per_m2": 4.56, "asymmetry": 0.0, "Vzz_axis": "along c", "isotope": "191Ir", "quadrupole_coupling_size_MHz": 90.0, "highest_NQR_line_MHz": 45.0}, "As": {"Vzz_1e21_V_per_m2": -1.83, "asymmetry": 0.0, "isotope": "75As", "quadrupole_coupling_size_MHz": 13.8, "highest_NQR_line_MHz": 6.9}}}, "structure": {"cell": {"a": 4.073, "c": 17.224}, "sites": [["La", "3a", 0, 0, 0], ["Ir", "3b", 0, 0, 0.5], ["As", "6c", 0, 0, 0.2266]], "relaxed_in": "r²SCAN", "starting_structure": "a calculated one from the Alexandria database"}, "ground_state": {"method": "r²SCAN", "program": "dft", "energy_above_hull_meV_per_atom": 80, "magnetic_order": "none"}, "notes_on_the_results": {"notes": ["By Löwdin's projections in the DFT code, Ir's d orbitals hold 8.03 electrons, and dxy + dx²−y² − (dxz + dyz)/2 − dz² is −0.19, with z along the axis of Vzz. These counts move charge from anions to cations, so they compare only between sites with like neighbours, and to about 0.03 electron. A positive imbalance makes Vzz more positive, but uneven p orbitals, which aren't counted, often outweigh it.", "The gradient at Ir is less sure than the known error says.", "The remaining notes are on the crystal's structure and ground state.", "In r²SCAN, a gap as narrow as this crystal's is often half the real one, or less."]}, "run_times": {"this_property": ["r²SCAN single point with electric field gradients (4 atoms, 500 k-points): 11 s on 4 vCPUs (Intel Xeon).", "r²SCAN single point (4 atoms, 500 k-points): 8 s on 4 vCPUs (Intel Xeon).", "Together these used 76 vCPU-seconds."]}}